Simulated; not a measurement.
{"formula": "Mn3Pa2O8", "space_group": "C2/m", "property": "effective masses", "method": {"name": "r²SCAN+U without spin–orbit coupling or phonons, as the bare bands' conductivity masses, averaged over each edge's carriers at 300 K", "program": "The DFT code and BoltzTraP2 26.3.1"}, "notes": ["A carrier's mass is the harmonic mean over directions.", "The distance to the next band is the least at one k-point, among the states within 0.1 eV of the edge.", "The masses are averaged over magnetic domains.", "The moments are held in their order, which a real crystal may have lost at 300 K. Another order, even of nearly the same energy, can halve or double a heavy mass.", "These masses can depend strongly on the U, and with the same U two codes differed by a quarter in one of our tests. Real carriers in such a crystal may hop as small polarons, which are left out.", "In reality an actinide's 5f bands are much changed by spin–orbit coupling and by correlation, which are left out, so the figures for any edge that is made of them are only a rough guide.", "The remaining notes are on the crystal's structure and ground state.", "Few compounds of Pa have been made, so a missing competing phase is likelier than usual.", "In our tests on oxides of divalent Mn or Ni, the gap in r²SCAN with a U was mostly too narrow, by up to 1.8 eV.", "r²SCAN+U can choose the wrong magnetic order, or give one to a crystal that really has none."], "caution": "Some of these results are doubtful; see the notes after them.", "structure": {"cell": {"a": 11.384, "b": 6.247, "c": 5.221, "beta": 111.12}, "sites": [["Mn", "2a", 0, 0, 0], ["Mn", "4h", 0, 0.2667, 0.5], ["Pa", "4i", 0.2705, 0, 0.8209], ["O", "4i", 0.1157, 0, 0.4397], ["O", "4i", 0.3858, 0, 0.5927], ["O", "8j", 0.1284, 0.2287, 0.9213]], "relaxed_in": "r²SCAN+U (U = 1.7 eV on Mn)", "starting_structure": "a calculated one from the Alexandria database"}, "values": {"electron_mass_mₑ": 3.3, "electron_masses_by_direction_mₑ": {"along b": 2.0, "along c": 2.5, "normal to the bc plane": 44}, "electron_density_of_states_mass_mₑ": 3.9, "effective_density_of_conduction_states_at_300_K_per_cm3": 2e+20, "distance_to_the_next_conduction_band_of_its_spin_eV": 0.07, "hole_mass_mₑ": 10, "hole_masses_by_direction_mₑ": {"at 25° from [101]": 8.2, "at 18° from [10−1]": 11, "along b": 12}, "hole_density_of_states_mass_mₑ": 9.3, "effective_density_of_valence_states_at_300_K_per_cm3": 7.1e+20, "distance_to_the_next_valence_band_of_its_spin_eV": 0.01}, "ground_state": {"method": "r²SCAN+U", "program": "dft", "energy_above_hull_meV_per_atom": 92, "magnetic_order": "antiferromagnetic"}, "notes_on_the_results": {"notes": ["The gap of these bands, 1.51 eV, is well under HSE06's, 2.60, so their edges may be other states than the real ones, or have other shapes.", "The magnetic cell is twice as large as the crystal's primitive cell. That folds the bands, so the next band can be the same one, brought from another wavevector."], "on_the_method": {"known_error": "We have no test on magnets or on bands as narrow as its electrons' and holes', whose masses depend strongly on the functional and the U, and whose real carriers often hop as small polarons."}}, "run_times": {"this_property": ["r²SCAN+U single point with band energies, 6 runs (26 atoms, 126 k-points, spin-polarised): from 51 s (bands at 1 k-point) to 5.4 min (bands at 320 k-points) on 16 vCPUs, summing to 17 min.", "BoltzTraP2, band interpolation and Boltzmann transport (26 atoms, 20 bands, 567 irreducible k-points): 15 s on 4 vCPUs (AMD EPYC).", "Together these used 4.6 vCPU-hours."]}}